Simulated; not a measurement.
{"formula": "Mg2Mn3O7", "space_group": "P-1", "property": "Bader charges", "method": {"name": "r²SCAN+U (U = 1.7 eV on Mn), with Bader's analysis of the density", "program": "our DFT code", "known_error": "In our tests on over 100 crystals, our DFT code's and VASP's mean charges of an element differed by 0.01 e in the median, and by about 0.3 e at most, in perchlorates, where our DFT code's match a calculation with all the electrons."}, "notes": ["Sites are numbered by element in the order of the structure's list, and are given only where an element's atoms differ by 0.05 e or more.", "A Bader charge is not an oxidation state: in a salt it's usually smaller, and in an alloy it also counts how the atoms share the space.", "Our own script averages the atoms' charges, and gives any maximum of the density on a bond between two like atoms of a non-metal or metalloid to those atoms.", "The remaining notes are on the crystal's structure and ground state.", "In our tests on oxides, the gap in r²SCAN with a U missed measured ones by 0.5 eV on average, and was about as often too wide as too narrow.", "r²SCAN+U can choose the wrong magnetic order, or give one to a crystal that really has none."], "values": {"mean_charges_e": {"Mg": 1.76, "Mn": 1.87, "O": -1.3}, "charges_of_unlike_sites_e": {"Mn1": 1.81, "Mn2": 1.81, "Mn3": 1.98, "O1": -1.34, "O2": -1.33, "O3": -1.36, "O4": -1.26, "O5": -1.28, "O6": -1.36, "O7": -1.2}, "mean_basin_volumes_Å3": {"Mg": 5.0, "Mn": 7.4, "O": 13.6}}, "structure": {"cell": {"a": 6.024, "b": 6.471, "c": 7.727, "alpha": 114.34, "beta": 98.19, "gamma": 104.45}, "sites": [["Mg", "2i", 0.1606, 0.1617, 0.4363], ["Mg", "2i", 0.3215, 0.1939, 0.0334], ["Mn", "2i", 0.0792, 0.5831, 0.7264], ["Mn", "2i", 0.2238, 0.7142, 0.1433], ["Mn", "2i", 0.3588, 0.86, 0.5786], ["O", "2i", 0.0837, 0.7969, 0.3769], ["O", "2i", 0.0994, 0.3754, 0.0888], ["O", "2i", 0.168, 0.9243, 0.7561], ["O", "2i", 0.2299, 0.5241, 0.5181], ["O", "2i", 0.3498, 0.6372, 0.9328], ["O", "2i", 0.352, 0.0658, 0.2319], ["O", "2i", 0.463, 0.1818, 0.6137]], "relaxed_in": "r²SCAN+U (U = 1.7 eV on Mn)", "starting_structure": "a calculated one from the Materials Project"}, "ground_state": {"method": "r²SCAN+U", "program": "our DFT code", "energy_above_hull_meV_per_atom": 51, "magnetic_order": "antiferromagnetic"}, "run_times": {"this_property": ["Our DFT code, r²SCAN+U single point with Bader charges (48 atoms, 96 k-points, spin-polarised): 3.1 min on 16 vCPUs (AMD EPYC)."]}}